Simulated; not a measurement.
{"formula": "Zn2GeSiP4", "space_group": "I-4", "property": "orbital make-up of the electronic states", "method": {"name": "r²SCAN, with Löwdin's projections of the states", "program": "our DFT code", "known_error": "In our tests on 61 crystals, our DFT code and VASP agreed within 0.05 eV on a centre and 1 point on a share nine times in ten, but another choice of orbitals often changes a share by 10 to 60% of itself, and typically moves a centre by 0.1 eV, or by 0.3 for an early metal's d and 0.7 for a metal's p."}, "notes": ["Our DFT code projects the states on free atoms' orbitals, made orthogonal by Löwdin's method, and our own script averages over energy, so counts and shares are approximate.", "A shell's centre is the mean energy of the middle 80% of its filled states, over all its element's atoms, and its marks are the means around their 10% and 90% points. Its count includes its share of the bonds, so a formally empty shell has one too.", "In our tests against measurement (in arXiv:1505.05245 and arXiv:2007.11150), r²SCAN put the d states of Zn and Cd 1.6 to 3.2 eV too high.", "Energies are from the valence-band top, and states are counted down to −17 eV. A shell may have gaps between its marks, so its centre is a mean and needn't be a level. Weight in a distant band can pull a mark far out, and the centre too.", "The shares of the highest filled and the lowest empty state are means over any states that are degenerate with them. Those within 0.3 eV can differ, since a flatter band nearby can outweigh that state.", "The rest of the states lies in shells that aren't named, such as most elements' outer s, or in no orbital, as between the atoms. Most metals' empty p shells aren't projected on, so their neighbours' counts and shares take in part of that weight.", "The remaining notes are on the crystal's structure and ground state.", "The gap in r²SCAN is typically 20 to 30% too narrow, by our tests."], "values": {"filled_shells": {"Zn 3d": {"electrons_per_atom": 10.0, "centre_eV": -6.84, "lower_mark_eV": -7.2, "upper_mark_eV": -6.3}, "Ge 4s": {"electrons_per_atom": 1.3, "centre_eV": -9.93, "lower_mark_eV": -13.0, "upper_mark_eV": -5.6}, "Ge 4p": {"electrons_per_atom": 2.4, "centre_eV": null, "lower_mark_eV": null, "upper_mark_eV": -2.0}, "Si 3p": {"electrons_per_atom": 2.4, "centre_eV": null, "lower_mark_eV": null, "upper_mark_eV": -2.2}, "P 3p": {"electrons_per_atom": 4.1, "centre_eV": -3.16, "lower_mark_eV": -7.0, "upper_mark_eV": -0.9}}, "shares_within_0.3_eV_of_the_valence_band_top_percent": {"P 3p": 85, "Zn 3d": 4, "Ge 4p": 3, "Si 3p": 1, "the rest": 7}, "shares_within_0.3_eV_of_the_conduction_band_bottom_percent": {"P 3p": 40, "Ge 4s": 17, "Si 3p": 9, "Ge 4p": 9, "Zn 3d": 1, "the rest": 24}, "shares_of_the_highest_filled_state_percent": {"P 3p": 86, "Zn 3d": 4, "Ge 4p": 4, "the rest": 6}, "shares_of_the_lowest_empty_state_percent": {"P 3p": 50, "Ge 4s": 25, "Si 3p": 5, "Zn 3d": 1, "the rest": 19}}, "structure": {"cell": {"a": 5.412, "c": 10.595}, "sites": [["Zn", "2a", 0, 0, 0], ["Zn", "2c", 0, 0.5, 0.25], ["Ge", "2b", 0, 0, 0.5], ["Si", "2d", 0, 0.5, 0.75], ["P", "8g", 0.2395, 0.2562, 0.6277]], "relaxed_in": "r²SCAN", "starting_structure": "a calculated one from the Open Quantum Materials Database"}, "ground_state": {"method": "r²SCAN", "program": "our DFT code", "energy_above_hull_meV_per_atom": 0, "magnetic_order": "none"}, "notes_on_the_results": {"notes": ["Part of Ge 4p lies far down, among the s bands, which pull its lower mark down to −11.2 eV, and can pull its centre too, which comes out at −5.26 eV, so neither is given as a value.", "Part of Si 3p lies far down, among the s bands, which pull its lower mark down to −11.3 eV, and can pull its centre too, which comes out at −5.64 eV, so neither is given as a value."]}, "run_times": {"this_property": ["Our DFT code, r²SCAN single point with density of states (8 atoms, 5×5×5 k-mesh, 12×12×12 k-mesh for the density of states): 15 s on 16 vCPUs (AMD EPYC)."]}}